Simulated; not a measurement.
{"formula": "KS2", "space_group": "I-42d", "property": "relaxed structure and formation energy", "method": {"name": "r²SCAN+rVV10", "program": "dft"}, "notes": ["A learned potential took the relaxation's first steps, and DFT finished it. No distortion of lower symmetry was looked for, except any that an order of spins or orbitals brings, so the crystal may be unstable against one.", "The hull is built from a list of measured and predicted phases of these elements, in the same method. Most of those were relaxed by a learned potential and then loosely by DFT, which in a few left the potential's cell as it was.", "A label such as K1 counts that element's sites, in the structure's order.", "The formation energy is relative to bcc K and orthorhombic S₈.", "Our list of phases has no other structure of this formula, so none was compared.", "The gap in r²SCAN+rVV10 is typically 20 to 30% too narrow, by our tests."], "values": {"formation_energy_eV_per_atom": -0.817, "energy_above_hull_meV_per_atom": 9, "cohesive_energy_eV_per_atom": 3.18, "band_gap_eV": 2.28, "gap_is_direct": false, "least_direct_gap_eV": 2.31, "density_g_per_cm3": 2.06, "volume_Å3_per_atom": 27.79, "magnetic_order": "none", "dimensions_of_bonding": 3, "is_polar": false, "nearest_neighbours_Å": {"S–S": 2.07, "K–S": 3.06}, "neighbours": {"K1": "8 S (6 at 3.06 to 3.38 and 2 at 3.80 Å) [2 more S at 4.34 Å]", "K2": "8 S at 3.28 to 3.44 Å [2 more S at 3.89 Å]", "S1": "1 S at 2.07 Å and 5 K (4 at 3.06 to 3.32 and 1 at 3.80 Å)", "S2": "2 S at 2.07 and 2.08 Å (112° apart) and 3 K (1 at 3.30, 1 at 3.38 and 1 at 3.44 Å)"}, "lowest_mixture_of_other_formulas": [{"formula": "K2S5", "space_group": "P2_12_12_1", "share_of_atoms": 0.583, "formation_energy_eV_per_atom": -0.723, "structure_is_from": "the Materials Project"}, {"formula": "K2S3", "space_group": "Cmc2_1", "share_of_atoms": 0.417, "formation_energy_eV_per_atom": -0.972, "structure_is_from": "the Materials Project"}], "energy_above_that_mixture_meV_per_atom": 9}, "measured": ["Measured on K2S4 (phase not stated): formation enthalpy -113 kcal/mol (298 K).", "Measured on K2S4 (phase not stated): formation enthalpy -113 kcal/mol, or -0.8167 eV/atom (298 K).", "Measured on K2S4 (orthorhombic): formation enthalpy -472 kJ/mol."], "structure": {"cell": {"a": 10.36, "c": 12.43}, "sites": [["K", "8c", 0, 0, 0.1685], ["K", "8d", 0.2943, 0.25, 0.125], ["S", "16e", 0.0543, 0.2456, 0.2974], ["S", "16e", 0.1113, 0.6516, 0.6406]], "relaxed_in": "r²SCAN+rVV10", "before_relaxation": {"source": "a guess, made by putting other elements into another crystal's structure, and relaxing or resizing it with learned potentials", "space_group": "I-42d", "cell": {"a": 10.458, "c": 12.682}, "sites": [["K", "8c", 0, 0, 0.1648], ["K", "8d", 0.2937, 0.25, 0.125], ["S", "16e", 0.0545, 0.2423, 0.2969], ["S", "16e", 0.1119, 0.6524, 0.64]]}}, "notes_on_the_results": {"notes": ["The relaxed crystal is itself among the listed phases, one built by analogy with a form of NaS₂.", "No moments survive from a start with parallel spins.", "The band gap is indirect, from a point near k = (0, 0, 0.68) to a point near k = (0.17, 0.17, 0). The least direct gap lies at a point near k = (0.17, 0.17, 0). Here k is in the reciprocal axes of the conventional cell."], "on_the_method": {"known_error": "On compounds with a large volume per atom in our tests, it missed measured formation enthalpies by 0.06 eV per atom and volumes by 1.7% on average. Its competing phases and elements may have used any of our builds. Put on one zero, their energies agreed within 0.13 meV per atom in nine of ten, but about one magnetic run in fifty ended in another state."}}, "run_times": {"relaxation_and_ground_state": ["The learned potential PET-MAD, first guess at the structure, which DFT may not use (24 atoms): 10 s on 4 vCPUs (Intel Xeon).", "r²SCAN+rVV10 single point (24 atoms, 16 k-points, spin-polarised): 42 s on 4 vCPUs (Intel Xeon).", "r²SCAN+rVV10 single point (24 atoms, 75 k-points): 32 s on 16 vCPUs (Intel Xeon).", "r²SCAN+rVV10 relaxation (24 atoms, 16 k-points, 6 steps): 8 s on 16 vCPUs (AMD EPYC).", "r²SCAN+rVV10 single point with band energies, 2 runs (24 atoms, 16 k-points): 9 s (bands at 20 k-points) and 15 s (bands at 27 k-points) on 16 vCPUs (AMD EPYC).", "Together these used 21 vCPU-minutes."]}}